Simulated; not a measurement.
{"formula": "Ba5Y", "space_group": "P4/mmm", "property": "orbital make-up of the electronic states", "method": {"name": "r²SCAN, with Löwdin's projections of the states", "program": "our DFT code", "known_error": "In our tests on 61 crystals, our DFT code and VASP agreed within 0.05 eV on a centre and 1 point on a share nine times in ten, but another choice of orbitals often changes a share by 10 to 60% of itself, and typically moves a centre by 0.1 eV, or by 0.3 for an early metal's d and 0.7 for a metal's p."}, "notes": ["Our DFT code projects the states on free atoms' orbitals, made orthogonal by Löwdin's method, and our own script averages over energy, so counts and shares are approximate.", "A shell's centre is the mean energy of the middle 80% of its filled states, over all its element's atoms, and its marks are the means around their 10% and 90% points. Its count includes its share of the bonds, so a formally empty shell has one too.", "Energies are from the Fermi level, and states are counted down to −17 eV. A shell may have gaps between its marks, so its centre is a mean and needn't be a level. Weight in a distant band can pull a mark far out, and the centre too.", "Densities of states are of both spins, and are converged to about 5%, except beside narrow peaks and in dips. Those at the Fermi level are averaged over about 0.1 eV, so beside a steep edge they take in its tail.", "The rest of the states lies in shells that aren't named, such as most elements' outer s, or in no orbital, as between the atoms. Most metals' empty p shells aren't projected on, so their neighbours' counts and shares take in part of that weight.", "The empty d shell of Ba is projected on for the shares, and not for the counts.", "The d shells of Ba and Y are wide enough to take in part of the neighbours' states, so their weight in the filled states and at the Fermi level can be too high.", "These states are calculated without spin–orbit coupling, which would split Ba 5p.", "The remaining notes are on the crystal's structure and ground state.", "r²SCAN can give a metal moments that are too large, or that the real one lacks, and can choose the wrong order."], "caution": "The crystal's structure or ground state is in some doubt; see the notes after the results.", "values": {"filled_shells": {"Ba 5p": {"electrons_per_atom": 6.0, "centre_eV": -14.54, "lower_mark_eV": -14.9, "upper_mark_eV": -14.1}, "Y 4d": {"electrons_per_atom": 2.1, "centre_eV": -0.51, "lower_mark_eV": -1.5, "upper_mark_eV": -0.1}}, "states_at_the_fermi_level_per_eV_per_atom": 0.96, "mean_states_per_eV_per_atom_in_ranges_from_the_fermi_level": {"−1.5 to 0 eV": 1.16, "−0.3 to 0 eV": 1.42, "0 to 0.3 eV": 0.92, "0 to 1.5 eV": 1.93}, "shares_at_the_fermi_level_percent": {"Ba 5d": 65, "Y 4d": 21, "the rest": 14}, "states_at_the_fermi_level_per_eV_per_atom_of_its_element": {"Ba 5d": 0.75, "Y 4d": 1.19}}, "structure": {"cell": {"a": 4.32, "c": 19.178}, "sites": [["Ba", "1a", 0, 0, 0], ["Ba", "2g", 0, 0, 0.3677], ["Ba", "2h", 0.5, 0.5, 0.1826], ["Y", "1d", 0.5, 0.5, 0.5]], "relaxed_in": "r²SCAN", "starting_structure": "a calculated one from the Alexandria database"}, "ground_state": {"method": "r²SCAN", "program": "our DFT code", "energy_above_hull_meV_per_atom": 114, "magnetic_order": "ferromagnetic", "kind_of_order_is_decided_in_this_method": false}, "notes_on_the_results": {"notes": ["Within 1.5 eV of the Fermi level the density of states, per eV and atom and averaged over about 0.1 eV, is highest (2.54) at +1.35 eV. Within 1.5 eV of the Fermi level it is lowest (0.53) at −1.40 eV.", "The remaining notes are on the crystal's structure and ground state.", "The magnetic order is undecided, since the lowest states are too close to rank with confidence.", "A distortion to a lower symmetry shifts atoms by up to 0.08 Å, which is averaged out in the structure that is given."]}, "run_times": {"this_property": ["Our DFT code, r²SCAN single point with density of states, with its SCF unconverged, 2 runs (24 atoms, 192 k-points, 675-point k-mesh for the density of states, spin-polarised): 12 to 24 min each on 16 vCPUs.", "Our DFT code, r²SCAN single point with density of states, 2 runs (24 atoms, 192 k-points, 675-point k-mesh for the density of states, spin-polarised): 17 to 33 min each on 32 vCPUs.", "Together these used 36 vCPU-hours.", "Of these, the runs added for the analysis of the shells (methods run: r²SCAN) used 24 vCPU-hours.", "Of these, the runs added for the analysis of the Fermi level (methods run: r²SCAN) used 12 vCPU-hours.", "A calculation may also rest on runs that weren't added for it."]}}